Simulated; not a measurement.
{"formula": "Cs2RbTlF4", "space_group": "P2/m", "property": "electric field gradients and quadrupole couplings", "method": {"name": "r²SCAN", "program": "dft", "known_error": "In our tests on 74 crystals, 83 quadrupole couplings of various elements lay typically 10% from the measured ones, and within 25% four times in five, though small ones can be far off."}, "notes": ["The gradients are for atoms at rest. Vzz is the tensor's principal value of largest size. A coupling is the size of eQVzz/h, for the isotope's tabulated quadrupole moment Q (Stone, IAEA, INDC(NDS)-0833, 2021). A site's number counts its element's sites in the structure's order.", "Spin–orbit coupling is left out, which can move the gradients at and beside Tl. In our tests it moved some heavy elements' by next to nothing, and Bi's in Bi₂Se₃ by over half.", "We haven't compared a gradient at Tl with measurement, so the known error doesn't cover it.", "The remaining notes are on the crystal's structure and ground state.", "Without spin–orbit coupling, the gap in r²SCAN of a halide of Tl or Pb is typically about 10% too narrow.", "With spin–orbit coupling a gap in r²SCAN is usually too narrow, so it needn't be nearer the real one than the gap without."], "values": {"sites": {"Cs1": {"Vzz_1e21_V_per_m2": -4.72, "asymmetry": 0.21, "isotope": "133Cs", "quadrupole_coupling_size_MHz": 0.391, "highest_NQR_line_MHz": 0.083}, "Cs2": {"Vzz_1e21_V_per_m2": -5.7, "asymmetry": 0.27, "isotope": "133Cs", "quadrupole_coupling_size_MHz": 0.472, "highest_NQR_line_MHz": 0.101}, "Rb": {"Vzz_1e21_V_per_m2": 2.96, "asymmetry": 0.25, "Vzz_axis": "at 54° to its shortest bond (to F)", "isotope": "87Rb", "quadrupole_coupling_size_MHz": 9.55, "highest_NQR_line_MHz": 4.82}, "Tl": {"Vzz_1e21_V_per_m2": 3.22, "asymmetry": 0.07}, "F1": {"Vzz_1e21_V_per_m2": 1.24, "asymmetry": 0.0}, "F2": {"Vzz_1e21_V_per_m2": -1.17, "asymmetry": 0.17}}}, "structure": {"cell": {"a": 7.099, "b": 4.103, "c": 7.11, "beta": 109.38}, "sites": [["Cs", "1a", 0, 0, 0], ["Cs", "1e", 0.5, 0.5, 0], ["Rb", "1f", 0, 0.5, 0.5], ["Tl", "1g", 0.5, 0, 0.5], ["F", "2m", 0.245, 0, 0.7313], ["F", "2n", 0.2562, 0.5, 0.268]], "relaxed_in": "r²SCAN", "starting_structure": "a calculated one from the Alexandria database"}, "ground_state": {"method": "r²SCAN", "program": "dft", "energy_above_hull_meV_per_atom": 26, "magnetic_order": "none"}, "run_times": {"this_property": ["r²SCAN single point with electric field gradients (8 atoms, 224 k-points): 16 s on 4 vCPUs (Intel Xeon)."]}}